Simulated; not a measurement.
{"formula": "Ag2CuF4", "space_group": "Cmmm", "property": "magnetic ground state among collinear orders", "method": {"name": "r²SCAN", "program": "dft", "known_error": "On insulators without a U in our tests, it told rightly whether a magnet has a net moment or is an antiferromagnet in 124 of 135, missed measured ordered moments by 0.4 μB on average, and gave an order to 9 of 22 that really have none. Its competing phases and elements may have used one too. Put on one zero, their energies agreed within 0.13 meV per atom in nine of ten, but about one magnetic run in fifty ended in another state."}, "notes": ["The moments are spins alone, and a site's is that within a sphere whose radius is about 0.4 of its atom's shortest bond.", "A label such as F1 counts that element's sites, in the structure's order."], "caution": "Some of these results are doubtful; see the notes after them.", "values": {"magnetic_order": "antiferromagnetic", "kind_of_order_is_decided_in_this_method": false, "net_moment_μB_per_formula_unit": 0.0, "site_moments_μB": {"Cu": [0.76, -0.76], "F1": [0.04, -0.04], "F2": [0.06, -0.06]}, "list_of_orders": [{"order": "the ground state's order (spins opposed in none of the Cu–Cu pairs at 3.16 Å and all at 6.01 Å)", "energy_meV_per_magnetic_atom": -0.3}, {"order": "spins opposed in none of the Cu–Cu pairs at 3.16 Å and half at 6.01 Å", "energy_meV_per_magnetic_atom": -0.2}, {"order": "parallel spins", "energy_meV_per_magnetic_atom": 0}, {"order": "spins opposed in half of the Cu–Cu pairs at 3.16 Å and all at 6.01 Å", "energy_meV_per_magnetic_atom": 0.8}, {"order": "spins opposed in all of the Cu–Cu pairs at 3.16 Å and none at 6.01 Å", "energy_meV_per_magnetic_atom": 2.0}]}, "structure": {"cell": {"a": 7.73, "b": 9.195, "c": 3.159}, "sites": [["Ag", "4e", 0.25, 0.25, 0], ["Cu", "2c", 0.5, 0, 0.5], ["F", "4g", 0.3196, 0, 0], ["F", "4j", 0, 0.2955, 0.5]], "relaxed_in": "r²SCAN", "starting_structure": "a calculated one from the Alexandria database"}, "ground_state": {"method": "r²SCAN", "program": "dft", "energy_above_hull_meV_per_atom": 60}, "notes_on_the_results": {"notes": ["By their coarse meshes of k-points, the list's energies can be several meV off.", "The crystal lies 60 meV per atom above another structure of this formula, one from our own calculations in space group P2_1/c.", "The magnetic order is undecided, since the lowest states are too close to rank with confidence. One of them has a net moment of 1.0 μB per formula unit, and the values are for another. Spins are parallel out to 3.16 Å, and opposed in all of the Cu–Cu pairs at 6.01 Å and in none at 6.32 Å. The spins form alternating (010) layers, 4.6 Å apart.", "This is the lowest state found from nine collinear starts. The list's distances and energies, per Cu, are from rougher runs with fewer k-points, on the structure relaxed from parallel spins. With the full k-points, and relaxed only where that promised a gain, this state lies 0.3 meV per Cu below parallel spins. Relaxing this order promised next to no gain, so its structure is the one to which the parallel start relaxed. The gap depends on the order: in r²SCAN and on the same k-points, another state, with a net moment of 1.0 μB per formula unit, has a gap that is 0.11 eV narrower. In the rougher runs, an opposed order at +0.8 meV per Cu has a gap in r²SCAN that is 0.27 eV wider than parallel spins'. The list leaves out further states, from +0.9 up.", "Without a U, the gap in r²SCAN of a compound with moments on an open d shell can be several times too narrow."]}}